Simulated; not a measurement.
{"conductor": "CoSi (B20)", "boundary": "Σ17 (223) twin boundary", "disorientation_deg": 63.8, "series": ["The resistance of grain boundaries in CoSi (B20): twins by 180° on planes through [1-10]", "The resistance of the Σ17 (223) twin boundary in cubic conductors"], "method": "Landauer transmission at zero bias between two semi-infinite perfect crystals, from plane-wave PAW DFT in our DFT code, in r²SCAN, PBEsol and LDA, all on one structure. The junction's potential comes from a slab of 518 atoms, with about 25 Å or more of each crystal, k-points that span 38 Å or more, Fermi–Dirac occupations at 300 K and no search for lower electronic states. Each crystal's potential comes from a bulk run of its own. The plane waves fade out smoothly around 510 eV in r²SCAN, 390 eV in PBEsol and 510 eV in LDA. The conductance per area, G, is averaged over the electrons' energies at 300 K, with the atoms at rest, and is summed over 640 inequivalent k-points in r²SCAN, which the program refined. With G₁ and G₂ the perfect crystals' ballistic conductances, the specific resistance is 1/G − (1/G₁ + 1/G₂)/2, a formula that takes the arriving electrons' directions to be randomised. G is both spins' sum, as if they mixed freely in the crystals. 1 fΩ m² is 10⁻¹⁵ Ω m². In r²SCAN, PBEsol and LDA we left out the program's second self-consistent run, at 300 K and on refined k-points.", "structure_found_by": "The clean boundary is flat, ordered and at 0 K. 7,822 trials on interatomic potentials, ranked by the learned potential PET-MAD, proposed its forms, at the crystal's own composition. r²SCAN relaxed the best in a periodic bicrystal, whose boundaries are about 13 Å apart, and this is the lowest that ended soundly, or the simplest that ties with it. It was then set between two perfect crystals at r²SCAN's lattice, which were held at the offset of that bicrystal's grains, and r²SCAN relaxed the 19 Å between them again, in a slab with about 7 Å or more of each.", "tests": "On 15 ordered grain boundaries in 11 conductors, 25 Å of each crystal in the slab changed the resistance by at most 0.5%. Relaxing a region about 10 Å thicker around each of those boundaries changed its resistance by at most 2%. As a second code, SIESTA with TBtrans repeated 200 of our smaller ordered boundaries in PBEsol, on the same structures and by the same formula. Of those, 95 had a guest, and 183 were drawn at random. It gave no result on 2 more. Our DFT code's whole resistance differed from SIESTA's by a median 1.3%, and by at most 20%.", "lab_check": "We found no usable measurement of the resistance of a boundary or fault in such a compound. On elemental metals' clean boundaries this method missed its lab check, as in earlier studies, since real polycrystals resisted up to several times as much.", "doubts": ["Some of these results are doubtful; see the notes after them."], "results": {"r²SCAN": {"specific_resistance_fOhm_m2": 49.5, "conductance_per_fOhm_m2": 0.01552, "perfect_crystal's_ballistic_conductance_per_fOhm_m2": 0.0671, "percent_of_channels_reflected": 76.9, "specific_resistance_by_spin_fOhm_m2": {"up": 81.7, "down": 118}, "program's_estimate_of_the_k_sum's_error_in_the_conductance_percent": 0.9}, "PBEsol": {"specific_resistance_fOhm_m2": 17.7, "conductance_per_fOhm_m2": 0.03249, "perfect_crystal's_ballistic_conductance_per_fOhm_m2": 0.0768, "percent_of_channels_reflected": 57.7, "specific_resistance_by_spin_fOhm_m2": {"up": 36.9, "down": 33.3}, "program's_estimate_of_the_k_sum's_error_in_the_conductance_percent": 1.0}, "LDA": {"specific_resistance_fOhm_m2": 17.5, "conductance_per_fOhm_m2": 0.0333, "perfect_crystal's_ballistic_conductance_per_fOhm_m2": 0.0798, "percent_of_channels_reflected": 58.3, "specific_resistance_by_spin_fOhm_m2": {"up": 35.2, "down": 35.2}, "program's_estimate_of_the_k_sum's_error_in_the_conductance_percent": 1.0}}, "range_across_methods_as_percent_of_their_mean": 113.3, "resistivity_that_one_such_boundary_across_a_line_every_10_nm_would_add_uOhm_cm": {"r²SCAN": 495, "PBEsol": 177, "LDA": 175}, "copper_calculated_likewise": {"boundary": "Σ5 (210)[001] symmetric tilt boundary", "specific_resistance_fOhm_m2": {"r²SCAN": 0.142, "PBEsol": 0.14, "LAK": 0.146}, "this_boundary's_over_that": {"r²SCAN": 350, "PBEsol": 130}}, "the_boundary": {"about": "In r²SCAN, for the clean boundary in the periodic bicrystal. A bond joins unlike atoms within 2.99 Å. An atom is disturbed if its neighbours lie, as a root mean square, over a tenth of the shortest bond from their places in either grain.", "lattice_constants_A": [4.382, 4.382, 4.382], "energy_J_m2": 1.492, "excess_volume_A3_per_A2": 0.35, "repeat's_area_A2": 79.2, "the_boundary's_plane_is": "no mirror or glide plane", "disturbed_atoms_per_nm2": 45.5, "net_bonds_missing_per_nm2": 7.6, "shortest_distances_A": {"bicrystal": {"Co–Co": 2.41, "Co–Si": 2.16, "Si–Si": 2.4}, "bulk": {"Co–Co": 2.7, "Co–Si": 2.29, "Si–Si": 2.71}}}, "its_electrons": {"method": "r²SCAN", "percent_reflected_at_0.15_eV_below_the_Fermi_level_at_it_and_0.15_eV_above": [81, 62, 67], "least_and_most_Bader_charge_e": {"between_the_crystals": {"Si": [0.32, 0.66], "Co": [-1.12, -0.18]}, "in_the_lower_crystal": {"Co": -0.53, "Si": 0.53}}, "least_and_most_moment_muB": {"Si": [-0.05, 0.01], "Co": [-0.59, 0.8]}}, "structure": {"repeat_in_the_plane_A": [[6.1976, 0.0, 0.0], [-3.0988, 12.7767, 0.0]], "lower_crystal": {"fills_the_heights_below_A": 3.454, "vectors_A": [[6.1976, 0.0, 0.0], [3.0988, 12.7767, 0.0], [-3.0988, -5.261, 1.0629]], "atoms_A": [["Co", 1.988, 10.162, 3.037], ["Co", 0.438, 10.727, 6.582], ["Co", 2.634, 12.26, 6.272], ["Co", 2.89, 9.629, 6.803], ["Si", 1.988, 11.211, 8.23], ["Si", 3.537, 10.743, 4.777], ["Si", 1.408, 9.097, 5.109], ["Si", 1.018, 11.728, 4.578]]}, "atoms_between_A": [["Si", 1.018, 4.214, 3.512], ["Co", 2.889, 12.63, 3.619], ["Si", 3.539, 3.226, 3.711], ["Si", 1.989, 6.707, 3.978], ["Si", 1.406, 1.575, 4.044], ["Co", -1.111, 4.903, 4.095], ["Co", -0.463, 10.004, 4.155], ["Co", 3.54, 8.478, 4.462], ["Si", 1.018, 11.723, 4.587], ["Co", -0.207, 7.382, 4.675], ["Si", 3.537, 10.741, 4.787], ["Si", 5.086, 1.434, 5.035], ["Si", 1.409, 9.103, 5.118], ["Co", -1.112, 12.41, 5.166], ["Co", 2.638, 4.751, 5.196], ["Co", 0.436, 3.209, 5.504], ["Si", 4.124, 6.475, 5.639], ["Co", 2.89, 2.106, 5.735], ["Si", 0.44, 5.49, 5.829], ["Si", -1.112, 8.96, 6.125], ["Si", 4.507, 3.836, 6.156], ["Co", 1.994, 7.165, 6.222], ["Co", 2.633, 12.247, 6.292], ["Co", 0.434, 10.725, 6.605], ["Si", 1.012, 1.192, 6.692], ["Co", 2.888, 9.631, 6.825], ["Si", 3.535, 0.208, 6.902], ["Si", 1.991, 3.698, 7.131], ["Co", 5.082, 1.882, 7.268], ["Si", -1.697, 11.339, 7.263], ["Co", -0.458, 7.012, 7.336], ["Co", 3.549, 5.481, 7.636], ["Si", 1.012, 8.732, 7.779], ["Co", -0.197, 4.377, 7.833], ["Si", 3.542, 7.744, 7.987], ["Si", 1.428, 6.105, 8.257], ["Si", 1.979, 11.201, 8.279], ["Co", 2.629, 1.731, 8.376], ["Co", -1.124, 9.407, 8.4], ["Co", 0.422, 0.188, 8.729], ["Si", 4.114, 3.465, 8.774], ["Co", -0.217, 11.872, 8.96], ["Si", 0.433, 2.459, 8.966], ["Si", -1.117, 5.983, 9.334], ["Co", 1.988, 4.149, 9.348], ["Si", 4.493, 0.821, 9.363], ["Co", 2.625, 9.241, 9.493], ["Co", 0.432, 7.736, 9.793], ["Si", -2.094, 10.939, 9.971], ["Co", 2.926, 6.603, 10.021], ["Si", 0.399, 9.987, 10.173], ["Si", 1.991, 0.692, 10.323], ["Co", -0.493, 3.989, 10.388], ["Si", -1.702, 8.261, 10.554], ["Co", 1.964, 11.659, 10.562], ["Si", 0.928, 5.737, 10.773], ["Co", 3.536, 2.55, 10.793], ["Co", -0.262, 1.402, 11.078], ["Si", 3.827, 4.936, 11.347], ["Si", 1.402, 3.131, 11.348], ["Si", 1.954, 8.192, 11.438], ["Co", -0.506, 11.498, 11.659], ["Si", 4.071, 0.572, 12.023], ["Co", 3.542, 9.984, 12.07], ["Si", -2.663, 12.296, 12.234], ["Co", -0.34, 8.88, 12.304], ["Co", 1.921, 1.221, 12.489], ["Co", 3.804, 7.254, 12.53], ["Si", 4.941, 3.028, 12.557], ["Co", 0.338, 4.735, 12.592], ["Si", 1.336, 10.454, 12.646], ["Si", 2.125, 5.839, 13.226], ["Si", -0.292, 6.769, 13.368], ["Co", 1.858, 8.274, 13.64], ["Co", 4.239, 4.949, 13.708], ["Si", 1.181, 3.014, 13.728], ["Co", 5.822, 1.155, 13.847], ["Si", -1.054, 10.665, 13.921], ["Co", 0.412, 12.436, 13.924], ["Co", 3.424, 2.386, 14.301], ["Si", 2.604, 11.737, 14.463], ["Si", 4.139, 8.348, 14.499], ["Si", 1.745, 0.721, 14.789], ["Co", 1.006, 10.174, 14.891], ["Co", 0.465, 5.07, 14.978], ["Co", 2.672, 6.521, 15.266], ["Si", 5.207, 3.325, 15.264], ["Co", 0.196, 7.654, 15.429], ["Si", 2.711, 4.261, 15.438], ["Si", 4.251, 0.795, 15.74], ["Co", 3.602, 10.266, 15.796], ["Si", -1.395, 5.958, 15.831], ["Co", 1.103, 2.621, 15.935], ["Si", 2.084, 8.587, 16.232], ["Co", -0.481, 11.802, 16.23], ["Co", 0.211, 0.142, 16.407], ["Si", -0.46, 9.548, 16.549], ["Si", 1.687, 11.179, 16.872], ["Si", 1.117, 6.099, 16.877], ["Co", 4.214, 7.886, 16.889], ["Co", 3.575, 2.77, 16.974], ["Co", -0.424, 4.298, 17.315], ["Si", 2.087, 1.041, 17.422], ["Co", 3.329, 5.419, 17.527], ["Si", -0.44, 2.027, 17.621], ["Si", -2.009, 11.33, 17.854], ["Si", 1.709, 3.685, 17.962], ["Co", 4.217, 0.35, 17.991], ["Co", 0.439, 8.038, 18.054], ["Co", 2.658, 9.56, 18.302], ["Si", -1.01, 6.31, 18.489], ["Co", 0.205, 10.669, 18.574], ["Si", 2.658, 7.307, 18.667], ["Si", 4.215, 3.814, 18.943], ["Si", -1.417, 8.948, 19.004], ["Co", 1.12, 5.619, 19.089], ["Co", 0.464, 0.512, 19.101], ["Co", 2.666, 2.047, 19.419], ["Si", 2.079, 11.568, 19.533], ["Co", 0.21, 3.145, 19.647], ["Si", -0.442, 12.554, 19.735], ["Si", 1.116, 9.086, 19.994], ["Si", 4.793, 1.42, 20.074], ["Co", -1.996, 10.883, 20.113], ["Co", 3.563, 5.781, 20.167], ["Co", -0.437, 7.315, 20.483], ["Si", 2.084, 4.051, 20.608], ["Co", 3.305, 8.414, 20.693], ["Si", -0.439, 5.041, 20.808], ["Si", 1.112, 1.562, 21.066], ["Si", 1.695, 6.69, 21.138], ["Co", 4.211, 3.366, 21.187], ["Co", 0.464, 11.037, 21.229], ["Co", 2.662, 12.568, 21.541], ["Si", -1.019, 9.319, 21.662], ["Co", 3.307, 0.89, 21.764], ["Si", 2.66, 10.302, 21.861], ["Si", 4.209, 6.83, 22.127], ["Si", -1.406, 11.948, 22.194], ["Co", 1.113, 8.629, 22.247], ["Co", 0.465, 3.521, 22.298]], "upper_crystal": {"fills_the_heights_above_A": 22.45, "vectors_A": [[-6.1976, 0.0, 0.0], [-3.0988, -12.7767, 0.0], [3.0988, 5.261, 1.0629]], "atoms_A": [["Co", 1.111, 2.615, 15.872], ["Co", 2.661, 2.049, 19.416], ["Co", 0.464, 0.517, 19.107], ["Co", 0.208, 3.147, 19.638], ["Si", 1.111, 1.566, 21.065], ["Si", -0.438, 2.034, 17.612], ["Si", 1.691, 3.68, 17.944], ["Si", 2.08, 1.049, 17.413]]}}, "notes_on_the_results": {"doubts": ["Few or none of the search's random starts led straight to this form, so a lower one may well exist.", "In r²SCAN, PBEsol and LDA: a crystal has few channels. ", "In r²SCAN: the program warned of cutoff below recommended.", "In PBEsol and LDA: the program warned of lost moment."]}, "run_times": ["r²SCAN relaxation between two leads, in our DFT code (246 atoms): 93 s on one H100.", "transmission in our DFT code, with no result as it ran out of memory, 8 runs: 36 to 749 s each on one H100.", "r²SCAN transmission in our DFT code, in which at least one calculation stopped for want of memory, 3 runs: 3 to 265 s each on 32 vCPUs (AMD EPYC, Intel Xeon).", "PBEsol transmission in our DFT code, in which at least one calculation stopped for want of memory, 3 runs: 3 to 420 s each on 32 vCPUs (AMD EPYC, Intel Xeon).", "transmission in our DFT code, with no result as it passed its time limit, 2 runs: 7,204 s each on one H100.", "LDA transmission in our DFT code, in which at least one calculation stopped for want of memory, 4 runs: 3 to 746 s each on 32 vCPUs (AMD EPYC, Intel Xeon).", "r²SCAN transmission in our DFT code (518 atoms): 4,112 s on one H100.", "PBEsol transmission in our DFT code (518 atoms): 5,907 s on one H100.", "LDA transmission in our DFT code (518 atoms): 6,443 s on one H100."]}